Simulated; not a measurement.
{"formula": "Mg6SiO8", "space_group": "Fm-3m", "property": "orbital make-up of the electronic states", "method": {"name": "r²SCAN, with Löwdin's projections of the states", "program": "our DFT code", "known_error": "In our tests on 61 crystals, our DFT code and VASP agreed within 0.05 eV on a centre and 1 point on a share nine times in ten, but another choice of orbitals often changes a share by 10 to 60% of itself, and typically moves a centre by 0.1 eV, or by 0.3 for an early metal's d and 0.7 for a metal's p."}, "notes": ["Our DFT code projects the states on free atoms' orbitals, made orthogonal by Löwdin's method, and our own script averages over energy, so counts and shares are approximate.", "A shell's centre is the mean energy of the middle 80% of its filled states, over all its element's atoms, and its marks are the means around their 10% and 90% points. Its count includes its share of the bonds, so a formally empty shell has one too.", "What a shell has below the lowest energy that is counted, as in the 2s bands of N, O and F, is left out, so its count can be short.", "Energies are from the valence-band top, and states are counted down to −12 eV. A shell may have gaps between its marks, so its centre is a mean and needn't be a level. Weight in a distant band can pull a mark far out, and the centre too.", "The shares of the highest filled and the lowest empty state are means over any states that are degenerate with them. Those within 0.3 eV can differ, since a flatter band nearby can outweigh that state.", "The remaining notes are on the crystal's structure and ground state.", "The gap in r²SCAN is typically 20 to 30% too narrow, by our tests."], "caution": "Some of these results are doubtful; see the notes after them.", "values": {"filled_shells": {"Si 3p": {"electrons_per_atom": 0.8, "centre_eV": -3.98, "lower_mark_eV": -4.4, "upper_mark_eV": -2.5}, "O 2p": {"electrons_per_atom": 5.4, "centre_eV": -1.91, "lower_mark_eV": -4.3, "upper_mark_eV": -0.3}}, "shares_within_0.3_eV_of_the_valence_band_top_percent": {"O 2p": 98, "the rest": 2}, "shares_within_0.3_eV_of_the_conduction_band_bottom_percent": {"O 2p": 3, "the rest": 97}, "shares_of_the_highest_filled_state_percent": {"O 2p": 99, "the rest": 1}, "shares_of_the_lowest_empty_state_percent": {"O 2p": 1, "the rest": 99}}, "structure": {"cell": {"a": 8.307}, "sites": [["Mg", "24d", 0, 0.25, 0.25], ["Si", "4a", 0, 0, 0], ["O", "8c", 0.25, 0.25, 0.25], ["O", "24e", 0.2188, 0, 0]], "relaxed_in": "r²SCAN", "starting_structure": "a calculated one from the Alexandria database"}, "ground_state": {"method": "r²SCAN", "program": "our DFT code", "energy_above_hull_meV_per_atom": 45, "magnetic_order": "none"}, "notes_on_the_results": {"notes": ["The rest of the states lies in shells that aren't named, such as most elements' outer s, or in no orbital, as between the atoms. At the conduction-band bottom it is so large that the named shells are a poor description. Most metals' empty p shells aren't projected on, so their neighbours' counts and shares take in part of that weight."]}, "run_times": {"this_property": ["Our DFT code, r²SCAN single point with density of states (15 atoms, 6×6×6 k-mesh, 12×12×12 k-mesh for the density of states): 8 s on 16 vCPUs (AMD EPYC)."]}}